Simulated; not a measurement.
{"formula": "InP", "space_group": "F-43m", "property": "relaxed structure and ground state", "method": {"name": "r²SCAN", "program": "dft", "in_general": "The crystal is relaxed with density functional theory in a plane-wave PAW code, using r²SCAN, a meta-GGA functional, with spin. DFT starts from a learned potential's guess (PET-MAD or PET-OMat) where that lies near the starting structure, and from the starting structure too where the guess goes far. A few collinear magnetic orders are tried wherever a moment survives, and the relaxation keeps the starting symmetry unless such an order lowers it. All this is at 0 K, for perfectly ordered crystals, without zero-point energy, spin–orbit coupling, a Hubbard U or long-range dispersion forces."}, "values": {"volume_Å3_per_atom": 25.76, "density_g_per_cm3": 4.7, "formation_energy_eV_per_atom": -0.378, "cohesive_energy_eV_per_atom": 3.27, "band_gap_eV": 1.03, "least_direct_gap_eV": 1.03, "magnetic_order": "none"}, "structure": {"cell": {"a": 5.907}, "sites": [["In", "4a", 0, 0, 0], ["P", "4c", 0.25, 0.25, 0.25]], "relaxed_in": "r²SCAN", "starting_structure": "a measured one from the Crystallography Open Database", "before_relaxation": {"space_group": "F-43m", "cell": {"a": 5.869}, "sites": [["In", "4a", 0, 0, 0], ["P", "4c", 0.25, 0.25, 0.25]]}}, "measured": ["Measured at an unlisted temperature: a = 5.869 Å (Wyckoff, Crystal Structures, volume 1, 1963; COD 9008852). The relaxed volume is 2.0% larger."], "notes_on_the_results": {"notes": ["Relaxed InP: space group F-43m, 2 atoms in the primitive cell, 25.76 Å³ per atom, 4.70 g/cm³", "Neighbours: In has 4 P at 2.56 Å [InP₄ tetrahedron]. P has 4 In at 2.56 Å.", "Formation energy: −0.378 eV per atom, from tetragonal In (space group I4/mmm) and black P (space group Cmce; measured enthalpies usually start from red P or else from white P, which lies higher).", "Magnetism: no moments survive from a start with parallel spins.", "Band gap (r²SCAN): 1.03 eV, direct, at Γ."]}, "run_times": {"this_calculation": ["r²SCAN single point, 2 runs (2 atoms): 2 s (6×6×6 k-mesh, spin-polarised) and 2 s (9×9×9 k-mesh) on 4 vCPUs (Intel Xeon).", "r²SCAN relaxation (2 atoms, 6×6×6 k-mesh, 4 steps): 3 s on 4 vCPUs (Intel Xeon).", "r²SCAN single point with band energies, 2 runs (2 atoms, 6×6×6 k-mesh): 1 s (bands at 8 k-points) and 2 s (bands at 45 k-points) on 4 vCPUs (Intel Xeon).", "Together these used 40 vCPU-seconds."]}}